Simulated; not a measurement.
{"formula": "BaLaCoNbO6", "space_group": "P1", "property": "band gap", "method": {"name": "HSE06, without phonons or spin–orbit coupling", "program": "dft", "known_error": "In our tests on 44 magnetic insulators of 3d metals, HSE06 missed the measured gap, mostly an edge of absorption, by 0.7 eV on average, and was usually too wide."}, "notes": ["Whether the gap is direct is judged in the zone of the magnetic cell, which is twice as large as the crystal's primitive cell and folds its bands.", "Excitations within a partly filled d shell can absorb light far below this gap.", "The remaining notes are on the crystal's structure and ground state.", "r²SCAN+U can choose the wrong magnetic order, or give one to a crystal that really has none."], "values": {"band_gap_eV": 3.7, "gap_type": "indirect", "least_direct_gap_eV": 3.81, "sizes_of_the_largest_moments_within_atomic_spheres_μB": {"Co": 2.64}}, "structure": {"cell": {"a": 5.691, "b": 5.704, "c": 5.729, "alpha": 119.77, "beta": 119.71, "gamma": 90.15}, "sites": [["Ba", "1a", 0, 0, 0], ["La", "1a", 0.4925, 0.5171, 0.0044], ["Co", "1a", 0.2523, 0.7521, 0.5028], ["Nb", "1a", 0.7529, 0.2512, 0.5019], ["O", "1a", 0.0313, 0.4478, 0.496], ["O", "1a", 0.032, 0.505, 0.988], ["O", "1a", 0.4921, 0.97, 0.0157], ["O", "1a", 0.498, 0.0973, 0.5784], ["O", "1a", 0.5379, 0.5172, 0.4672], ["O", "1a", 0.9293, 0.9413, 0.4674]], "relaxed_in": "r²SCAN+U (U = 2.3 eV on Co)", "starting_structure": "a calculated one from the Alexandria database"}, "ground_state": {"method": "r²SCAN+U", "program": "dft", "energy_above_hull_meV_per_atom": 26, "band_gap_eV": 2.84, "magnetic_order": "antiferromagnetic"}, "run_times": {"this_property": ["HSE06 single point with band energies (20 atoms, 32 k-points, bands at 2 k-points, spin-polarised): 2.5 min on 16 vCPUs (AMD EPYC)."]}}